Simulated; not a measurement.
{"subject": "SiGe with Sb on 3.7% of the Si sites (8.7×10²⁰ cm⁻³)", "series": ["Dopants on 3.7% of the Si sites of SiGe (8.7×10²⁰ cm⁻³)", "Sb on Si in SiGe"], "host": {"name": "SiGe", "space_group": "F-43m", "conventional_vectors_ang": {"a": [5.547, 0.0, 0.0], "b": [0.0, 5.547, 0.0], "c": [0.0, 0.0, 5.547]}, "about": "Its lattice was relaxed beforehand in our DFT code, with r²SCAN. It's an ordered model of an alloy whose real crystals are usually disordered.", "conduction_edge_at": "0.83 of the way from Γ to X", "valence_edge_at": "Γ"}, "cell": {"about": "One neutral dopant in a periodic cell with the undoped lattice, so the dopants form an ordered array, all of them substitutional, with no pairs, clusters or compensating defects. It doesn't show whether so much can be dissolved, or how much of it would be active in a real sample. In particular, one neutral dopant can't form a negative DX centre by taking another's electron.", "formula": "Ge27Si26Sb", "nearest_dopants_apart_ang": 11.8, "vectors_ang": [[0.0, 8.32, 8.32], [8.32, 0.0, 8.32], [8.32, 8.32, 0.0]]}, "structure": {"method": "r²SCAN in VASP 6.6.1 (our patched build), on a k-mesh of 3×3×3, through Γ, with our own optimiser. PBEsol first relaxed 6 starts with no symmetry in a cell of 64 atoms: the dopant on its site, with its neighbours moved out or in, with a bond broken in either of two ways, and shaken. r²SCAN then relaxed the lowest few there, each with the symmetry that it nearly had, and the best once more with no symmetry and a bond stretched. The lowest, and up to three others that might be lower at this concentration, were then relaxed in this cell. A form with less symmetry is taken only if it's lower by about 0.03 eV. In r²SCAN, a dopant whose valence differs from the replaced atom's began with a moment, and unless one is given lost it, or was lower without it. A hybrid's own relaxation, which wasn't run, might trap a carrier that this leaves free.", "site": "Si site, beside 4 Ge", "point_group": "-43m", "keeps_the_site's_symmetry": true, "dopant's_move_ang": 0.0, "bonds_ang": ["Ge 2.603", "Ge 2.603", "Ge 2.603", "Ge 2.603"], "the_replaced_atom's_bonds_ang": ["Ge 2.402", "Ge 2.402", "Ge 2.402", "Ge 2.402"], "atoms_near_the_dopant_ang": ["Sb 0.000 0.000 0.000", "Ge -1.503 1.503 1.503", "Ge 1.503 -1.503 1.503", "Ge 1.503 1.503 -1.503", "Ge -1.503 -1.503 -1.503", "Si 2.798 2.798 0.019", "Si -2.798 -2.798 0.018", "Si 2.798 0.019 2.798", "Si -0.018 -2.798 2.798", "Si -2.798 0.019 -2.798", "Si -0.018 2.798 -2.798", "Si 0.018 2.798 2.798", "Si -2.798 -0.018 2.798", "Si -2.798 2.798 -0.018", "Si 0.018 -2.798 -2.798", "Si 2.798 -0.018 -2.798", "Si 2.798 -2.798 -0.018"]}, "lattice_strain": {"method": "r²SCAN in VASP 6.6.1 (our patched build): the doped cell's stress, less the undoped cell's and corrected for the plane waves' cutoff and the forces left on its atoms, over the host's stiffness. This is the strain that would free the cell, to first order, averaged over the dopant's orientations. It includes the free carriers' own effect. The bands below are at the undoped lattice, and the gap's further change is the undoped host's under this strain, in r²SCAN.", "known_error": "Against measured lattices, for 17 dopants in Si, Ge, diamond, GaAs, GaSb and two oxides, the median error in the strain over the dopants' density was 0.25 Å³, or 9%, with every sign right, which passed our check. In those oxides, Nb's in SrTiO₃ was 1% too large, and Sn's in In₂O₃ 37% too small. It has no layered host.", "mean_linear_strain_percent": 0.324, "linear_strain_over_the_dopants'_density_ang3": 3.73, "gap's_further_change_eV": 0.015}, "bands": {"method": "Each method is a self-consistent run in VASP 6.6.1 (our patched build) on the structure above, with a Gaussian smearing of 0.08 eV and no spin–orbit coupling. Our own script unfolds its orbitals by projecting them on the host's Bloch states. A doped cell's band edge is where most of the weight of the host's edge state has gone, so the dopant's own states may lie in the gap beyond it. Where the dopant splits degenerate states, an edge or valley is the mean of those that fold onto one k-point of the cell. Changes are from the same cell with no dopant, and an edge's own shift is against the mean potential at the cores of the host's atoms beyond the dopant's neighbours. A share on an atom is that of the weight within all the atoms' spheres. Carriers count as free where over half of their orbital (or 35%, if that gives a whole number of them) lies on the host's few states nearest the edge, or nearly all on its nearest dozen, and the edge itself holds some. Two filled orbitals that share one such state evenly count as one. The plane waves reach 330 eV, with the PAW files Ge_GW, Sb_GW and Si_GW. The undoped host's Fermi surface for that many carriers comes from fine k-meshes of its primitive cell, in the same method, at 0 K, and gives the rigid bands' values. The unfolded band's shift and slope at 4 pairs of k-points then give the values with the dopant, and those with the same carriers in a uniform background in its place. Those points lie away from the array's Bragg planes, on HSE06's surface for the nearest of 0.5, 1, 2 or 3 carriers in the cell. An ordered array also slows an orbital just by mixing in the host's states that it folds nearby, as a random alloy wouldn't. So the slope is divided by that which the same mixture of up to 14 of the nearest would have in the rigid bands. The Fermi level and the edges keep the array's repulsion between those states, except among nearly level ones, whose mean is taken. The optical mass is ne²/ε₀ωp², with ωp unscreened, so a measured plasma edge lies lower by about √ε∞. It has no enhancement by phonons. None of these functionals has the carriers' dynamical screening, which narrows a real doped crystal's gap, and only the hybrid has part of their exchange. The array folds host states near the conduction edge onto each other, and the dopant's self-consistent potential mixes them. The scattering potential is the root-mean-square matrix element between those that first become nearly level, about 0.12 eV from the edge and 1.07 Å⁻¹ apart, times the cell's volume. Where a second band is nearly level at the same wavevector, the mean includes the element with it too, which may be zero by symmetry. In the Born approximation the rate of scattering between them goes as its square. It isn't a mobility, and says nothing of scattering between other states. It's left out where the dopant mixes them strongly with further levels.", "known_error": "The masses missed our check against measured plasma energies: for 10 pairs of host and dopant, HSE06's median error was 32%, and the meta-GGAs' 19 to 34%. In HSE06, Mo in In₂O₃ got no mass, and counts as a miss. P in Ge was within 1%, Sn in In₂O₃ about 10% too light, C in GaAs 45% too heavy, and Nb in SrTiO₃ 65% too light. Two labs' masses for Al in ZnO themselves differ by a factor of 1.8. The rise of the absorption edge, or of the Fermi level over the valence edge, missed our check: for 10 donors in oxides and GaN, HSE06's was always above the measured one, by a median of 0.24 eV, or 82%, and the meta-GGAs' by 0.23 to 0.29 eV. It had the right order in 39 of the 41 pairs of one lab's samples that differ by over 0.05 eV. The gap's narrowing by carriers missed our check: for Si in β-Ga₂O₃ and Zn in GaAs, HSE06 gave only about 12% of that inferred from measurements, and the meta-GGAs about 5%. In our tests on F in ZnO and Al in Si, a cutoff of 620 eV with finer grids moved the meta-GGAs' change of gap, Fermi level and mass by at most 1%. For Al in 54 atoms of Si, a finer k-mesh moved HSE06's by 3%, 1% and under 1%. The array's shape matters. For 147 dopants in two shapes of cell, scaled to one concentration, r²SCAN's change of gap differed by a median of 0.012 eV (28% of it), and for one in ten by over 0.04 eV, or more than its own size. Between two shapes of cell, for 120 donors and acceptors in r²SCAN, the dopant's effect on the Fermi level differed by a median of 0.006 eV (2% of its depth), and for one in ten by over 0.04 eV (9%). Its effect on the mass differed by under 4% of the mass for nine in ten.", "HSE06, a screened hybrid": {"k_mesh": "2×2×2, through Γ", "spin": "It was run without spin.", "outcome": "Each dopant gives 1 free electron to the host's conduction band, or 8.7×10²⁰ cm⁻³.", "undoped_gap_eV": 1.1, "gap_change_eV": -0.042, "conduction_edge": {"shift_eV": -0.084, "weight_kept_percent": 99, "on_the_dopant_percent": 4.3}, "valence_edge": {"shift_eV": -0.042, "weight_kept_percent": 99, "on_the_dopant_percent": 3.6}, "next_valleys": [{"band": "conduction", "at": "L", "from_the_edge_when_undoped_eV": 0.43, "change_eV": 0.017}], "free_electrons": {"with_the_dopant": {"fermi_level_above_the_conduction_edge_eV": 0.269, "fermi_level_above_the_valence_edge_eV": 1.328, "optical_mass_in_electron_masses": 0.362, "unscreened_plasma_energy_eV": 1.82}, "undoped_in_a_uniform_background": {"gap_change_eV": -0.036, "fermi_level_above_the_conduction_edge_eV": 0.269, "optical_mass_in_electron_masses": 0.359, "unscreened_plasma_energy_eV": 1.83}, "undoped_with_rigid_bands": {"fermi_level_above_the_conduction_edge_eV": 0.269, "optical_mass_in_electron_masses": 0.365, "unscreened_plasma_energy_eV": 1.81, "states_at_the_fermi_level_per_eV_cm3": 5.2e+21}}, "band_at_the_fermi_surface": {"slope_over_the_undoped_band's": 1.01, "at_each_pair_of_k_points": [1.01, 1.01, 1.01, 1.01], "with_only_the_seven_nearest_put_down_to_the_array": 1.01, "with_the_array's_own_slowing": 1.0, "weight_kept_percent": 99, "on_the_dopant_percent": 4.9, "mostly_in_its_shell": "p", "on_the_replaced_atom_when_undoped_percent": 1.7}, "scattering_potential_for_electrons_eV_ang3": 32.0}, "r²SCAN, a meta-GGA": {"k_mesh": "6×6×6, through Γ", "spin": "It was run without spin.", "outcome": "Each dopant gives 1 free electron to the host's conduction band, or 8.7×10²⁰ cm⁻³.", "undoped_gap_eV": 0.774, "gap_change_eV": -0.015, "conduction_edge": {"shift_eV": -0.061, "weight_kept_percent": 99, "on_the_dopant_percent": 4.3}, "valence_edge": {"shift_eV": -0.047, "weight_kept_percent": 99, "on_the_dopant_percent": 3.5}, "next_valleys": [{"band": "conduction", "at": "L", "from_the_edge_when_undoped_eV": 0.421, "change_eV": -0.003}], "free_electrons": {"with_the_dopant": {"fermi_level_above_the_conduction_edge_eV": 0.259, "fermi_level_above_the_valence_edge_eV": 1.018, "optical_mass_in_electron_masses": 0.377, "unscreened_plasma_energy_eV": 1.78}, "undoped_in_a_uniform_background": {"gap_change_eV": -0.01, "fermi_level_above_the_conduction_edge_eV": 0.26, "optical_mass_in_electron_masses": 0.374, "unscreened_plasma_energy_eV": 1.79}, "undoped_with_rigid_bands": {"fermi_level_above_the_conduction_edge_eV": 0.26, "optical_mass_in_electron_masses": 0.375, "unscreened_plasma_energy_eV": 1.79, "states_at_the_fermi_level_per_eV_cm3": 5.3e+21}, "rigid_bands'_change_with_spin_orbit_coupling": {"fermi_level's_depth_eV": 0.0, "optical_mass_percent": 0}}, "band_at_the_fermi_surface": {"slope_over_the_undoped_band's": 1.0, "at_each_pair_of_k_points": [0.98, 1.0, 1.0, 1.0], "with_only_the_seven_nearest_put_down_to_the_array": 0.99, "with_the_array's_own_slowing": 0.99, "weight_kept_percent": 99, "on_the_dopant_percent": 4.9, "mostly_in_its_shell": "p", "on_the_replaced_atom_when_undoped_percent": 1.7}, "scattering_potential_for_electrons_eV_ang3": 28.0}, "TASK, a meta-GGA made for band gaps": {"k_mesh": "6×6×6, through Γ", "spin": "It was run without spin.", "outcome": "Each dopant gives 1 free electron to the host's conduction band, or 8.7×10²⁰ cm⁻³.", "undoped_gap_eV": 1.105, "gap_change_eV": -0.033, "conduction_edge": {"shift_eV": -0.082, "weight_kept_percent": 98, "on_the_dopant_percent": 4.2}, "valence_edge": {"shift_eV": -0.049, "weight_kept_percent": 99, "on_the_dopant_percent": 3.4}, "next_valleys": [{"band": "conduction", "at": "L", "from_the_edge_when_undoped_eV": 0.541, "change_eV": -0.003}], "free_electrons": {"with_the_dopant": {"fermi_level_above_the_conduction_edge_eV": 0.264, "fermi_level_above_the_valence_edge_eV": 1.336, "optical_mass_in_electron_masses": 0.361, "unscreened_plasma_energy_eV": 1.82}, "undoped_in_a_uniform_background": {"gap_change_eV": -0.029, "fermi_level_above_the_conduction_edge_eV": 0.263, "optical_mass_in_electron_masses": 0.357, "unscreened_plasma_energy_eV": 1.83}, "undoped_with_rigid_bands": {"fermi_level_above_the_conduction_edge_eV": 0.265, "optical_mass_in_electron_masses": 0.36, "unscreened_plasma_energy_eV": 1.82, "states_at_the_fermi_level_per_eV_cm3": 5e+21}}, "band_at_the_fermi_surface": {"slope_over_the_undoped_band's": 0.99, "at_each_pair_of_k_points": [0.97, 1.0, 1.0, 1.0], "with_only_the_seven_nearest_put_down_to_the_array": 0.99, "with_the_array's_own_slowing": 0.99, "weight_kept_percent": 99, "on_the_dopant_percent": 4.9, "mostly_in_its_shell": "p", "on_the_replaced_atom_when_undoped_percent": 1.7}, "scattering_potential_for_electrons_eV_ang3": 35.0}, "LAK, a meta-GGA made for gaps and bonding": {"k_mesh": "6×6×6, through Γ", "spin": "It was run without spin.", "outcome": "Each dopant gives 1 free electron to the host's conduction band, or 8.7×10²⁰ cm⁻³.", "undoped_gap_eV": 1.111, "gap_change_eV": -0.02, "conduction_edge": {"shift_eV": -0.063, "weight_kept_percent": 98, "on_the_dopant_percent": 4.6}, "valence_edge": {"shift_eV": -0.044, "weight_kept_percent": 99, "on_the_dopant_percent": 3.5}, "next_valleys": [{"band": "conduction", "at": "L", "from_the_edge_when_undoped_eV": 0.451, "change_eV": -0.006}], "free_electrons": {"with_the_dopant": {"fermi_level_above_the_conduction_edge_eV": 0.252, "fermi_level_above_the_valence_edge_eV": 1.343, "optical_mass_in_electron_masses": 0.385, "unscreened_plasma_energy_eV": 1.76}, "undoped_in_a_uniform_background": {"gap_change_eV": -0.004, "fermi_level_above_the_conduction_edge_eV": 0.252, "optical_mass_in_electron_masses": 0.382, "unscreened_plasma_energy_eV": 1.77}, "undoped_with_rigid_bands": {"fermi_level_above_the_conduction_edge_eV": 0.252, "optical_mass_in_electron_masses": 0.382, "unscreened_plasma_energy_eV": 1.77, "states_at_the_fermi_level_per_eV_cm3": 5.5e+21}}, "band_at_the_fermi_surface": {"slope_over_the_undoped_band's": 0.99, "at_each_pair_of_k_points": [0.97, 0.99, 1.0, 1.0], "with_only_the_seven_nearest_put_down_to_the_array": 0.99, "with_the_array's_own_slowing": 0.98, "weight_kept_percent": 98, "on_the_dopant_percent": 5.3, "mostly_in_its_shell": "p", "on_the_replaced_atom_when_undoped_percent": 1.7}, "scattering_potential_for_electrons_eV_ang3": 29.0}, "agreement": "The methods agree on the number of free carriers. At the undoped lattice the gap narrows in HSE06, r²SCAN, TASK and LAK. Against the rigid bands', the optical mass changes by no more than 8% in HSE06, r²SCAN, TASK and LAK."}, "run_times": ["PBEsol relaxation of a doped cell in VASP, 6 runs (64 atoms): 158 to 389 s each on 8 vCPUs (AMD EPYC).", "r²SCAN relaxation of a doped cell in VASP (64 atoms): 558 s on 16 vCPUs (AMD EPYC).", "r²SCAN relaxation of a doped cell in VASP (64 atoms): 1,492 s on 32 vCPUs (AMD EPYC).", "r²SCAN relaxation of a doped cell in VASP (54 atoms): 370 s on 8 vCPUs (AMD EPYC).", "r²SCAN bands of the doped cell in VASP (54 atoms): 785 s on 16 vCPUs (AMD EPYC).", "r²SCAN stress of the doped cell in VASP (54 atoms): 636 s on 16 vCPUs (AMD EPYC).", "r²SCAN stress of the undoped cell in VASP (54 atoms): 821 s on 16 vCPUs (AMD EPYC).", "r²SCAN bands of the undoped cell in VASP (54 atoms): 1,345 s on 16 vCPUs (Intel Xeon).", "r²SCAN bands of the undoped cell with carriers in a uniform background in VASP (54 atoms): 605 s on 16 vCPUs (AMD EPYC).", "TASK bands of the doped cell in VASP (54 atoms): 714 s on 16 vCPUs (AMD EPYC).", "TASK bands of the undoped cell in VASP (54 atoms): 655 s on 16 vCPUs (Intel Xeon).", "TASK bands of the undoped cell with carriers in a uniform background in VASP (54 atoms): 529 s on 16 vCPUs (AMD EPYC).", "LAK bands of the doped cell in VASP (54 atoms): 859 s on 16 vCPUs (Intel Xeon).", "LAK bands of the undoped cell in VASP (54 atoms): 825 s on 16 vCPUs (AMD EPYC).", "LAK bands of the undoped cell with carriers in a uniform background in VASP (54 atoms): 669 s on 16 vCPUs (AMD EPYC).", "HSE06 bands of the doped cell in VASP (54 atoms): 1,575 s on 32 vCPUs (AMD EPYC).", "HSE06 bands of the undoped cell in VASP (54 atoms): 1,030 s on 32 vCPUs (Intel Xeon).", "HSE06 bands of the undoped cell with carriers in a uniform background in VASP (54 atoms): 1,453 s on 32 vCPUs (AMD EPYC)."]}